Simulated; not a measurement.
{"formula": "VMnRuIr", "space_group": "F-43m", "property": "Mössbauer parameters", "of": {"nucleus": "193Ir"}, "method": {"name": "r²SCAN", "program": "dft", "known_error": "These runs use the DFT code's usual PAW data, as the ground state did."}, "notes": ["The hyperfine field rests on the calculated magnetic order, leaves out its orbital and dipolar parts, which can be as large, and isn't given as a value. It has hardly been tested at this nucleus, and may be several times off.", "Spin–orbit coupling is left out, which can move the gradients at and beside Ir. In our tests it moved some heavy elements' by next to nothing, and Bi's in Bi₂Se₃ by over half.", "The gradients are those of the magnetic state, whose order, uneven filling of the orbitals or slight distortion can give a site a gradient or an asymmetry that the structure's symmetry forbids.", "A range runs over a site's atoms, which the magnetic state makes differ.", "The remaining notes are on the crystal's structure and ground state.", "A non-collinear magnetic order, of which none was calculated, may be lower.", "r²SCAN can give a metal moments that are too large, or that the real one lacks, and can choose the wrong order."], "caution": "The crystal's structure or ground state is in some doubt; see the notes after the results.", "values": {"sites": {"Ir": {"isomer_shift_mm_per_s": {"from": 0.98, "to": 1.05}, "quadrupole_splitting_mm_per_s": {"from": -0.11, "to": 0.0}, "Vzz_1e21_V_per_m2": {"from": -0.73, "to": -0.02}, "asymmetry": 0, "Vzz_axis": "along ⟨111⟩ (along its bonds to Mn and V)", "contact_hyperfine_field_T": null}}}, "structure": {"cell": {"a": 6.025}, "sites": [["V", "4a", 0, 0, 0], ["Mn", "4b", 0.5, 0.5, 0.5], ["Ru", "4c", 0.25, 0.25, 0.25], ["Ir", "4d", 0.75, 0.75, 0.75]], "relaxed_in": "r²SCAN", "starting_structure": "a calculated one from the Alexandria database"}, "ground_state": {"method": "r²SCAN", "program": "dft", "energy_above_hull_meV_per_atom": 8, "magnetic_order": "antiferromagnetic", "kind_of_order_is_decided_in_this_method": false}, "notes_on_the_results": {"notes": ["The parameters are for atoms at rest. Velocities are for the γ ray of 73 keV. The splitting has the sign of eQVzz, for the ground level's tabulated quadrupole moment Q of +751 mb (Stone, IAEA, INDC(NDS)-0833, 2021).", "At Ir the calculation gives a contact hyperfine field of size 28.5 to 79.0 T.", "By Löwdin's projections in the DFT code, Ir's d orbitals hold 8.02 electrons, and dxy + dx²−y² − (dxz + dyz)/2 − dz² is 0.00, with z along the axis of Vzz. These counts move charge from anions to cations, so they compare only between sites with like neighbours, and to about 0.03 electron. A positive imbalance makes Vzz more positive, but uneven p orbitals, which aren't counted, often outweigh it.", "The isomer shift is against Ir metal, from the density at the nucleus by a straight line that is fitted to the measured shifts of 7 sites. So few sites make the known error itself unsure, and five of them are complex ions, which we calculated in salts of our own choice.", "The structure's symmetry would allow no gradient at Ir, but the magnetic order, or a distortion too slight to be shown, breaks that symmetry.", "The remaining notes are on the crystal's structure and ground state.", "The magnetic order is undecided, since the lowest states are too close to rank with confidence.", "In its magnetic order, a distortion shifts atoms by up to 0.02 Å, which is averaged out in the structure that is given."]}, "run_times": {"this_property": ["r²SCAN single point with electric field gradients (16 atoms, 1,024 k-points, spin-polarised): 3.6 min on 16 vCPUs (Intel Xeon).", "r²SCAN single point with electric field gradients on a coarser k-mesh as a check (16 atoms, 432 k-points, spin-polarised): 3.8 min on 4 vCPUs (Intel Xeon).", "r²SCAN single point (16 atoms, 1,024 k-points, spin-polarised): 81 s on 16 vCPUs (AMD EPYC).", "Together these used 94 vCPU-minutes."]}}